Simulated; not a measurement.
{"compound": "Zr(C7H7)(C5H4Me)", "formula": "C13H14Zr", "g_per_mol": 261.5, "ligands_with_charges_guessed_from_their_bond_lengths": {"C7H7": "C1=CC=C[CH-]C=C1, bound by 7 C", "C5H4Me": "Cc1cc[cH-]c1, bound by 5 C"}, "crystal": "The start is a measured structure (at 173 K, Niinistö et al., 2012, doi:10.1021/cm2030735; COD 4001659). As it's used here, it's in P2_1/c and is made of molecules, with 4 C13H14Zr in a primitive cell.", "method": "Plane-wave PAW DFT in VASP 6.6.1, at 520 eV, without spin–orbit coupling. rev-vdW-DF2 relaxed the crystal, with its cell and in its starting symmetry unless a mode at Γ proved clearly unstable, and the free molecule. r²SCAN-D4, r²SCAN+rVV10 and, in all but the dearest crystals, PBE0-D4 are single points on those structures. The compound is taken to stay this crystal and to evaporate whole: melting, other crystal forms, the loss of a ligand and decomposition weren't calculated, so a value doesn't show that it can be sublimed. Each molecule is in a cube that keeps it over 9 Å from its images, with a dipole correction. The crystal's k-mesh is 2×2×2 for its energies, in a primitive cell of 8.2×11.4×12.3 Å, and repeats over at least 10.5 Å for its relaxation. PBE0's exact exchange is cut off at 7 Å in both phases. No larger or smaller molecule was tried in the vapour. Every method shares rev-vdW-DF2's harmonic vibrations. The crystal has no thermal expansion or disorder, which overstates the entropy of sublimation and the pressure. The gas is ideal, with one conformer and any mirror image. Above its melting point the real pressure is the liquid's, which is lower. The vibrations come from finite differences, of 0.007 Å in the gas and 0.015 Å in the crystal, in a cell of 224 atoms at one k-point, with Phonopy and no dipole–dipole correction. Imaginary modes count as real, and none as under 8 cm⁻¹. By our own approximation, each group that can turn has a weak further spring, so that its entropy tends to a free rotor's and doesn't grow without limit.", "known_errors": ["In a check against measurements, rev-vdW-DF2 met our marks for enthalpies and temperatures, but missed our mark for changes between like compounds. They're mostly halides, carbonyls, cyclopentadienyls and β-diketonates, with no amide or alkoxide. Some vibrations, single points and gases' shapes were redone after its first scores.", "On 69 measured crystals the enthalpy's mean error was 13% in rev-vdW-DF2, 13% in r²SCAN-D4, 19% in r²SCAN+rVV10 and 11% in PBE0-D4, with biases of +8%, +3%, +17% and +3%. Part of that is the measurements', as two of one compound differ by 13% on average, in the 39 that have several. In rev-vdW-DF2 the change between 92 like pairs was off by 14 kJ/mol (81% of its mean size), with the right sign in 40 of the 53 changes of 10 kJ/mol or more.", "On 29, the kelvins at which a measured pressure is reached were off by 8%, 12%, 8% and 12%, in that order of methods, and the pressures by a mean 1.0, 1.6, 1.0 and 1.7 powers of ten. For the 16 metal-organics, hypothetical packings included, log10 of the calculated pressure over the measured one averaged +1.2, +1.9, +0.1 and +2.4, and 9 M(acac)3's entropies of sublimation were 12 to 20% too high, which r²SCAN+rVV10's high enthalpies offset.", "Hypothetical packings were off by 24% in 25 enthalpies and 15% in 6 temperatures, in rev-vdW-DF2. The worst temperature, ZrBr4's, was off by -44%.", "A second DFT program, our DFT code, repeated 44 early crystals' static energies on the same structures. It differed by a mean 1.5% in r²SCAN+rVV10, but was always lower in rev-vdW-DF2: by 4 to 7% for compounds with carbon, and by up to 18% for halides.", "In small crystals, 680 eV (six tested) or finer grids (five) moved the static energies by 0.6% at most. Another 3 Å on the least vacuum and the mesh's least repeat (eleven) moved them by up to 0.3%, or 2% in SbI3. A larger cell for the vibrations moved six crystals' entropies by up to 1.6%, and their lowest optical modes by up to 7%, but in 39 whose first cell had forces of over 0.04 eV/Å it moved the entropy by up to 6%, and in 17 of those a low mode by 10 to 58%. ", "For a random 30 early molecules of over 35 atoms, a longer search of the gas's shapes, from another seed, gained at most 0.6 kJ/mol (0.3% of the static energy). "], "spin": {"net_unpaired_electrons": "0", "about": "No other spin of the crystal's own molecule was calculated."}, "sublimation": [{"change": "Zr(C7H7)(C5H4Me), crystal → Zr(C7H7)(C5H4Me), gas", "static_energy_kJ_per_mol": {"rev-vdW-DF2": 107.0, "r²SCAN-D4": 94.3, "r²SCAN+rVV10": 111.8, "PBE0-D4": 91.2, "range": "20.6 kJ/mol, 20% of their mean size"}, "enthalpy_at_298_K_kJ_per_mol": {"rev-vdW-DF2": 101.3, "r²SCAN-D4": 88.6, "r²SCAN+rVV10": 106.0, "PBE0-D4": 85.5, "range": "20.5 kJ/mol, 21% of their mean size"}, "entropy_at_298_K_and_1_bar_J_per_mol_K": 208, "zero_point_change_kJ_per_mol": -3.1}], "vapour_pressure_over_the_crystal": {"°C": [25, 50, 100, 150], "log10_Pa": {"r²SCAN-D4": [0.4, 1.5, 3.4, 4.9], "r²SCAN+rVV10": [-2.7, -1.3, 1.0, 2.7], "PBE0-D4": [0.9, 2.1, 3.9, 5.3]}, "K_at_which_it_is_133_Pa_(1_Torr)": {"rev-vdW-DF2": 386, "r²SCAN-D4": 337, "r²SCAN+rVV10": 404, "PBE0-D4": 325, "range": "79 K, 22% of their mean size"}}, "parts_of_the_first_static_energy_kJ_per_mol": {"parting_the_rigid_molecules_in_rev-vdW-DF2": 108.8, "their_relaxing_in_the_gas_in_rev-vdW-DF2": -1.8, "the_D4_term_of_r²SCAN-D4": 54.3, "the_D4_term_of_PBE0-D4": 91.4}, "in_rev-vdW-DF2": {"mean_bonds_Å": {"measured": {"Zr–C": 2.404}, "relaxed_crystal": {"Zr–C": 2.412}, "gas": {"Zr–C": 2.413}}, "crystal": {"density_g_per_cm3": 1.65, "short_contacts_between_molecules_Å": {"C···H": 2.58, "H···H": 2.18, "C···C": 3.51}, "lowest_optical_modes_at_Γ_cm-1": "24 28 33 35 36 41 42 43 46 47 48 53", "space_group": "P2_1/c", "hall_symbol": "-P 2ybc", "cell_Å_and_degrees": [12.283, 8.216, 11.436, 90.0, 114.237, 90.0], "fractional_sites": "Zr 0.2191 0.0246 0.4530; C 0.4018 0.9729 0.7853; C 0.1624 0.3005 0.4199; C 0.0895 0.2141 0.3055; C 0.2892 0.2935 0.4915; C 0.1259 0.0984 0.2348; C 0.3746 0.1975 0.4667; C 0.2436 0.0409 0.2605; C 0.3543 0.0851 0.3636; C 0.2018 0.7312 0.4957; C 0.1157 0.8151 0.5271; C 0.3175 0.7802 0.5856; C 0.1788 0.9162 0.6357; C 0.3039 0.8944 0.6727; H 0.4071 0.9198 0.8762; H 0.4891 0.9555 0.7813; H 0.3865 0.1043 0.7903; H 0.1144 0.3711 0.4647; H 0.9933 0.2293 0.2745; H 0.3231 0.3594 0.5824; H 0.0534 0.0358 0.1571; H 0.4660 0.2024 0.5402; H 0.2484 0.9414 0.1995; H 0.4324 0.0157 0.3699; H 0.1835 0.6445 0.4178; H 0.0190 0.8053 0.4761; H 0.4026 0.7375 0.5881; H 0.1391 0.9978 0.6830"}, "gas": {"Zr(C7H7)(C5H4Me)": {"search": "The learned potential OrbMol-v2 relaxed 16 shaken starts, with any groups turned, and no other isomer tried. DFT relaxed the shape that it has in the crystal's start, and the potential's lowest. They ended within 0.3 kJ/mol. One ring was then turned halfway to its next atom and it was relaxed again, which gained under 0.3 kJ/mol, if anything.", "ligand_atoms_at_bonding_distance": "Zr has 12 C", "dipole_D": 2.13, "symmetry_within_0.3_Å": {"symmetry_number": 1}, "lowest_modes_cm-1": "5 37 43 128 143 251 273 318 330 331 335 357", "structure_Å": "Zr 0.184 0.103 -0.084; C -2.186 -2.325 0.997; C -1.669 1.531 -0.034; C -1.029 1.694 -1.306; C -1.078 1.535 1.269; C 0.359 1.907 -1.585; C 0.299 1.703 1.626; C 1.450 2.003 -0.663; C 1.424 1.915 0.766; C 1.471 -2.027 0.121; C 0.884 -2.031 -1.175; C 0.416 -2.103 1.078; C -0.531 -2.109 -1.013; C -0.828 -2.159 0.382; H -2.431 -3.395 1.112; H -2.235 -1.866 1.996; H -2.970 -1.871 0.374; H -2.731 1.282 -0.070; H -1.670 1.556 -2.178; H -1.752 1.288 2.093; H 0.633 1.909 -2.641; H 0.532 1.571 2.684; H 2.442 2.068 -1.113; H 2.398 1.921 1.256; H 2.535 -1.972 0.343; H 1.418 -1.980 -2.122; H 0.535 -2.121 2.160; H -1.266 -2.133 -1.816"}}}, "doubts": ["Some of these results are doubtful; see the notes after them."], "notes_on_the_results": {"doubts": ["Free Zr(C7H7)(C5H4Me) has 1 mode under 15 cm⁻¹ in size. Unless it's only a group's turning, such a mode swings too far in the harmonic model, and each may overstate the pressure two to four times."]}, "run_times": ["r²SCAN single point on a molecule, to choose its spin, in VASP (28 atoms): 51 s on 16 vCPUs (AMD EPYC).", "rev-vdW-DF2 relaxation of a crystal and its cell in VASP (112 atoms): 1,049 s on 16 vCPUs (AMD EPYC).", "rev-vdW-DF2 force constants of a crystal by finite differences in VASP, 5 runs (224 atoms): 1,998 to 2,650 s each on 32 vCPUs (AMD EPYC, Intel Xeon).", "phonons and free energies from the force constants, in Phonopy (112 atoms): 5 s on 4 vCPUs (Intel Xeon).", "single points on a crystal, up to r²SCAN+rVV10, in VASP (112 atoms): 464 s on 16 vCPUs (AMD EPYC).", "single points on a crystal, up to PBE0, in VASP (112 atoms): 4,432 s on 16 vCPUs (AMD EPYC).", "rev-vdW-DF2 single point on a molecule in its crystal's shape, in VASP (28 atoms): 90 s on 16 vCPUs (AMD EPYC).", "a search of a molecule's shapes, with the learned potential OrbMol-v2 (28 atoms): 58 s on 8 vCPUs (AMD EPYC).", "rev-vdW-DF2 relaxation of a molecule in VASP, 3 runs (28 atoms): 346 to 680 s each on 16 vCPUs (AMD EPYC, Intel Xeon).", "rev-vdW-DF2 force constants of a molecule by finite differences in VASP, 2 runs (28 atoms): 1,691 to 1,781 s each on 16 vCPUs (AMD EPYC).", "single points on a molecule, up to r²SCAN+rVV10, in VASP (28 atoms): 199 s on 16 vCPUs (Intel Xeon).", "single points on a molecule, up to PBE0, in VASP (28 atoms): 119 s on 16 vCPUs (AMD EPYC)."]}